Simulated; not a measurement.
{"formula": "KEr2Cu3Se5", "space_group": "Cmcm", "property": "electric field gradients and quadrupole couplings", "method": {"name": "r²SCAN", "program": "our DFT code", "known_error": "In our tests on 74 crystals, 83 quadrupole couplings of various elements lay typically 10% from the measured ones, and within 25% four times in five, though small ones can be far off."}, "notes": ["The gradients are for atoms at rest. Vzz is the tensor's principal value of largest size. A coupling is the size of eQVzz/h, for the isotope's tabulated quadrupole moment Q (Stone, IAEA, INDC(NDS)-0833, 2021). A site's number counts its element's sites in the structure's order.", "Any hyperfine field from the 4f moments of Er is left out.", "The remaining notes are on the crystal's structure and ground state.", "Er is calculated as trivalent, with its 4f electrons held in the core, so their moment and levels are left out. Its PAW file is pslibrary's, regenerated with an added f projector that was set by agreement with VASP.", "r²SCAN puts Cu's and Ag's filled d levels too high, so such a compound's gap is typically 0.6 to 1.1 eV too narrow, and can close."], "caution": "Some of these results are doubtful; see the notes after them.", "values": {"sites": {"K": {"Vzz_1e21_V_per_m2": 0.99, "asymmetry": 0.72, "isotope": "39K", "quadrupole_coupling_size_MHz": 1.45, "highest_NQR_line_MHz": 0.784}, "Er": {"Vzz_1e21_V_per_m2": null}, "Cu1": {"Vzz_1e21_V_per_m2": -5.04, "asymmetry": 0.58, "Vzz_axis": "along a", "isotope": "63Cu", "quadrupole_coupling_size_MHz": 26.8, "highest_NQR_line_MHz": 14.1}, "Cu2": {"Vzz_1e21_V_per_m2": -1.46, "asymmetry": 0.67, "Vzz_axis": "along a", "isotope": "63Cu", "quadrupole_coupling_size_MHz": 7.74, "highest_NQR_line_MHz": 4.15}, "Se1": {"Vzz_1e21_V_per_m2": -9.14, "asymmetry": 0.93}, "Se2": {"Vzz_1e21_V_per_m2": -11.7, "asymmetry": 0.89}, "Se3": {"Vzz_1e21_V_per_m2": 19.4, "asymmetry": 0.41}}}, "structure": {"cell": {"a": 4.073, "b": 14.288, "c": 16.816}, "sites": [["K", "4c", 0, 0.0616, 0.25], ["Er", "8f", 0, 0.1927, 0.5935], ["Cu", "4c", 0, 0.34, 0.25], ["Cu", "8f", 0, 0.4166, 0.5284], ["Se", "4c", 0, 0.7493, 0.25], ["Se", "8f", 0, 0.1651, 0.0711], ["Se", "8f", 0, 0.4401, 0.1194]], "relaxed_in": "r²SCAN", "starting_structure": "a calculated one from the Materials Project"}, "ground_state": {"method": "r²SCAN", "program": "our DFT code", "energy_above_hull_meV_per_atom": 9, "magnetic_order_without_4f_moments": "none"}, "notes_on_the_results": {"notes": ["In 10²¹ V/m², Vzz comes out as −8.09 (asymmetry 0.30) at Er. That isn't given as a value, since the 4f electrons are frozen as a round shell, which leaves out their own gradient.", "By Löwdin's projections, Cu1's d orbitals hold 9.83 electrons, and dxy + dx²−y² − (dxz + dyz)/2 − dz² is 0.00, with z along the axis of Vzz; Cu2's d orbitals hold 9.82 electrons, and dxy + dx²−y² − (dxz + dyz)/2 − dz² is −0.01, with z along the axis of Vzz. These counts move charge from anions to cations, so they compare only between sites with like neighbours, and to about 0.03 electron. A positive imbalance makes Vzz more positive, but uneven p orbitals, which aren't counted, often outweigh it.", "Where the asymmetry is near 1, Vzz's sign and axis say little."]}, "run_times": {"this_property": ["Our DFT code, r²SCAN single point with electric field gradients (22 atoms, 96 k-points): 22 s on 16 vCPUs (AMD EPYC).", "Our DFT code, r²SCAN single point (22 atoms, 96 k-points): 46 s on 16 vCPUs (AMD EPYC).", "Together these used 18 vCPU-minutes."]}}